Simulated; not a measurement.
{"formula": "Sr5Cr3F19", "space_group": "P1", "property": "magnetic ground state among collinear orders", "method": {"name": "r²SCAN+U (U = 1 eV on Cr)", "program": "dft", "known_error": "On oxides and halides with a U in our tests, it told rightly whether a magnet has a net moment or is an antiferromagnet in 158 of 184, missed measured ordered moments by 0.3 μB on average, and gave an order to 10 of 11 that really have none. Its competing phases and elements may have used any of our builds. Put on one zero, their energies agreed within 0.13 meV per atom in nine of ten, but about one magnetic run in fifty ended in another state."}, "notes": ["The moments are spins alone, and a site's is that within a sphere whose radius is about 0.4 of its atom's shortest bond.", "A label such as Cr1 counts that element's sites, in the structure's order.", "In our tests on five chlorides and bromides, the gap in r²SCAN with a U was up to 1.5 eV too narrow. We have tested no fluoride, whose gap may be several eV too narrow."], "caution": "Some of these results are doubtful; see the notes after them.", "structure": {"cell": {"a": 7.249, "b": 10.623, "c": 10.745, "alpha": 84.03, "beta": 71.96, "gamma": 70.05}, "sites": [["Sr", "1a", 0, 0, 0], ["Sr", "1a", 0.004, 0.6861, 0.7982], ["Sr", "1a", 0.1717, 0.8457, 0.3097], ["Sr", "1a", 0.3394, 0.1856, 0.6421], ["Sr", "1a", 0.5084, 0.3482, 0.1443], ["Sr", "1a", 0.5276, 1.0331, 0.9359], ["Sr", "1a", 0.5521, 0.7901, 0.6234], ["Sr", "1a", 0.6923, 0.3593, 0.7486], ["Sr", "1a", 0.8104, 0.6884, 0.1912], ["Sr", "1a", 0.9738, 0.248, 0.3018], ["Cr", "1a", 0.0289, 0.5264, 0.4629], ["Cr", "1a", 0.0964, 0.3517, 0.9526], ["Cr", "1a", 0.4135, 0.6865, 0.9899], ["Cr", "1a", 0.5231, 0.5145, 0.4771], ["Cr", "1a", 0.5735, 0.0376, 0.304], ["Cr", "1a", 0.9412, 1.0052, 0.6278], ["F", "1a", -0.0464, 0.0474, 0.4496], ["F", "1a", 0.0154, 0.1578, 0.6448], ["F", "1a", 0.1546, 0.3649, 0.5308], ["F", "1a", 0.1109, 0.0555, 0.1755], ["F", "1a", 0.1706, 0.6936, 0.1323], ["F", "1a", 0.2108, 0.8805, 0.5692], ["F", "1a", 0.1748, 0.169, 0.904], ["F", "1a", 0.1267, 0.4542, 0.2894], ["F", "1a", 0.2542, 0.2874, 0.075], ["F", "1a", 0.2565, 0.587, 0.4473], ["F", "1a", 0.2512, 0.7489, 0.8706], ["F", "1a", 0.3486, 0.8686, 0.0314], ["F", "1a", 0.3059, 0.1625, 0.345], ["F", "1a", 0.3351, 0.3541, 0.8136], ["F", "1a", 0.4022, 0.9723, 0.7668], ["F", "1a", 0.4868, 0.8956, 0.273], ["F", "1a", 0.5451, 0.9955, 0.4845], ["F", "1a", 0.4841, 0.5004, 0.9526], ["F", "1a", 0.4231, 0.5844, 0.6519], ["F", "1a", 0.5486, 0.6378, 0.1226], ["F", "1a", 0.5489, 0.681, 0.4143], ["F", "1a", 0.5392, 0.3424, 0.5488], ["F", "1a", 0.6426, 0.4466, 0.3061], ["F", "1a", 0.6412, 0.7034, 0.8499], ["F", "1a", 0.6079, 0.0863, 0.1256], ["F", "1a", 0.7084, 0.2099, 0.9278], ["F", "1a", 0.6634, 0.1242, 0.7006], ["F", "1a", 0.6648, 0.1853, 0.3095], ["F", "1a", 0.8512, 0.8556, 0.628], ["F", "1a", 0.8046, 0.8314, 0.0025], ["F", "1a", 0.8023, 0.456, 0.4907], ["F", "1a", 0.8496, 0.9129, 0.2416], ["F", "1a", 0.8912, 0.5962, 0.6328], ["F", "1a", 0.9302, 0.9537, 0.8035], ["F", "1a", 0.8723, 0.3251, 0.0892], ["F", "1a", 0.9093, 0.6992, 0.3978], ["F", "1a", 0.954, 0.4026, 0.8245], ["F", "1a", 1.0189, 0.5373, -0.0055]], "relaxed_in": "r²SCAN+U (U = 1 eV on Cr)", "starting_structure": "a calculated one from the Materials Project"}, "values": {"magnetic_order": "ferromagnetic", "kind_of_order_is_decided_in_this_method": false, "net_moment_μB_per_formula_unit": 9.0, "magnetisation_T": 0.28, "site_moments_μB": {"Cr1": 2.34, "Cr6": 2.39, "Cr5": 2.38, "Cr4": 2.37, "Cr2": 2.39, "Cr3": 2.39}, "list_of_orders": [{"order": "parallel spins", "energy_meV_per_magnetic_atom": 0}, {"order": "spins opposed in none of the Cr1–Cr4 pairs at 3.59 Å, all of the Cr5–Cr6 pairs at 4.92 Å, none of the Cr2–Cr3 pairs at 4.94 Å, none of the Cr1–Cr6 pairs at 5.33 Å, none of the Cr1–Cr5 pairs at 5.40 Å and none of the Cr1–Cr2 pairs at 5.51 Å", "energy_meV_per_magnetic_atom": 0.1}, {"order": "spins opposed in none of the Cr1–Cr4 pairs at 3.59 Å, none of the Cr5–Cr6 pairs at 4.92 Å, none of the Cr2–Cr3 pairs at 4.94 Å, none of the Cr1–Cr6 pairs at 5.33 Å, none of the Cr1–Cr5 pairs at 5.40 Å and all of the Cr1–Cr2 pairs at 5.51 Å", "energy_meV_per_magnetic_atom": 0.1}, {"order": "spins opposed in all of the Cr1–Cr4 pairs at 3.59 Å, half of the Cr5–Cr6 pairs at 4.92 Å, none of the Cr2–Cr3 pairs at 4.94 Å, none of the Cr1–Cr6 pairs at 5.33 Å, all of the Cr1–Cr5 pairs at 5.40 Å and all of the Cr1–Cr2 pairs at 5.51 Å", "energy_meV_per_magnetic_atom": 0.2}]}, "ground_state": {"method": "r²SCAN+U", "program": "dft", "energy_above_hull_meV_per_atom": 4}, "notes_on_the_results": {"notes": ["By their coarse meshes of k-points, the list's energies can be several meV off.", "The lowest orders that were compared lie within 1 meV per magnetic atom of each other, so in this method the crystal would order only below about 10 K, if at all, unless other pairs of spins couple more strongly.", "The crystal's relaxation moved far from the starting structure.", "The magnetic order is undecided, since the lowest states are too close to rank with confidence. One of them has opposed spins and no net moment, and the values are for another.", "This is the lowest state found from 44 collinear starts. The list's distances and energies, per Cr, are from rougher runs with fewer k-points, on the structure relaxed from parallel spins. With the full k-points, and relaxed only where that promised a gain, the best other state lies 0.1 meV per Cr higher. In the rougher runs, an opposed order at +0.3 meV per Cr has a gap in r²SCAN+U that is 0.29 eV wider than parallel spins'. The list leaves out further states, from +0.1 up."]}}